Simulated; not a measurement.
{"formula": "PrAlO3", "space_group": "R-3c", "property": "relaxed structure and ground state", "method": {"name": "rev-vdW-DF2", "program": "VASP 6.6.1", "in_general": "The crystal is relaxed with density functional theory in VASP, a plane-wave PAW code, using rev-vdW-DF2, a nonlocal van der Waals functional, with spin. DFT starts from a learned potential's guess (PET-MAD or PET-OMat) where that lies near the starting structure, and from the starting structure too where the guess goes far. A few collinear magnetic orders are tried wherever a moment survives, and the relaxation keeps the starting symmetry unless such an order lowers it. All this is at 0 K, for perfectly ordered crystals, without zero-point energy, spin–orbit coupling or a Hubbard U. VASP gives the energies, forces and stresses, and our own optimiser moves the atoms and the cell, with the stress corrected for the finite cutoff.", "caveats": ["Holding 4f in the core can leave false steps in formation energy against La and Lu, which keep it in the valence. We haven't measured them in rev-vdW-DF2. A frozen 4f shell overstates the lanthanides' contraction. In our r²SCAN tests against measured cells, insulators' volumes were typically 2% too large with Pr or Nd and 1 to 2% too small with Dy to Tm, against 0.5% too large with Y, La or Lu.", "Our PAW files hold the 4f electrons of Pr in the core, as those of a trivalent ion, so its 4f moments and levels are left out unless a method treats that shell by name."]}, "notes": ["Pr is calculated as trivalent, with its 4f electrons held in the core, so their moment and levels are left out.", "Holding 4f in the core can leave false steps in formation energy against La and Lu, which keep it in the valence. We haven't measured them in rev-vdW-DF2. A frozen 4f shell overstates the lanthanides' contraction. In our r²SCAN tests against measured cells, insulators' volumes were typically 2% too large with Pr or Nd and 1 to 2% too small with Dy to Tm, against 0.5% too large with Y, La or Lu."], "structure": {"cell": {"a": 5.368, "c": 13.002}, "sites": [["Pr", "6a", 0, 0, 0.25], ["Al", "6b", 0, 0, 0], ["O", "18e", 0.4549, 0, 0.25]], "relaxed_in": "rev-vdW-DF2", "starting_structure": "a calculated one from the Materials Project", "before_relaxation": {"space_group": "R-3c", "cell": {"a": 5.348, "c": 12.972}, "sites": [["Pr", "6a", 0, 0, 0.25], ["Al", "6b", 0, 0, 0], ["O", "18e", 0.4575, 0, 0.25]]}}, "values": {"volume_Å3_per_atom": 10.81, "density_g_per_cm3": 6.63, "formation_energy_eV_per_atom": -3.47, "band_gap_eV": 4.09, "least_direct_gap_eV": 4.12, "magnetic_order_without_4f_moments": "none"}, "notes_on_the_results": {"notes": ["Relaxed PrAlO₃: space group R-3c, 10 atoms in the primitive cell, 10.81 Å³ per atom, 6.63 g/cm³", "Neighbours: Pr has 12 O (3 at 2.44, 6 at 2.67 and 3 at 2.93 Å) [PrO₁₂ cuboctahedron]. Al has 6 O at 1.91 Å [AlO₆ octahedron]. O has 2 Al at 1.91 Å (165° apart) and 4 Pr (1 at 2.44, 2 at 2.67 and 1 at 2.93 Å). The shortest Pr–Al distance is 3.25 Å, Pr–Pr 3.78 Å and Al–Al 3.78 Å.", "Formation energy: −3.470 eV per atom, from double hcp Pr (space group P6_3/mmc), fcc Al (space group Fm-3m) and O₂ molecules.", "Magnetism: no moments survive from a start with parallel spins. Pr's 4f moment is left out, since its 4f electrons are held in the core.", "Band gap (rev-vdW-DF2): 4.09 eV, indirect, from the zone-boundary point k = (0, 0.5, 1) to Γ. The least direct gap is 4.12 eV, at Γ. Here k is in the reciprocal axes of the conventional cell."]}, "run_times": {"this_calculation": ["VASP, rev-vdW-DF2 single point, 2 runs (10 atoms): 23 s (50 k-points, spin-polarised, light settings) and 35 s (6×6×6 k-mesh) on 16 vCPUs (Intel Xeon).", "The learned potential PET-OMat, finite-difference Hessian to precondition DFT's relaxation (10 atoms): 12 s on 4 vCPUs (AMD EPYC).", "VASP, rev-vdW-DF2 relaxation (10 atoms, 50 k-points, 3 steps): 57 s on 16 vCPUs (Intel Xeon).", "VASP, rev-vdW-DF2 single point with band energies (10 atoms, 108 k-points, bands at 81 k-points): 37 s on 16 vCPUs (AMD EPYC).", "Together these used 41 vCPU-minutes."]}}